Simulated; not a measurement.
{"formula": "Zr2FeP", "space_group": "P2_1/m", "property": "Bader charges", "method": {"name": "r²SCAN, with Bader's analysis of the density", "program": "our DFT code", "known_error": "In our tests on over 100 crystals, our DFT code's and VASP's mean charges of an element differed by 0.01 e in the median, and by about 0.3 e at most, in perchlorates, where our DFT code's match a calculation with all the electrons."}, "notes": ["A Bader charge is not an oxidation state: in a salt it's usually smaller, and in an alloy it also counts how the atoms share the space.", "Our own script averages the atoms' charges, and gives any maximum of the density on a bond between two like atoms of a non-metal or metalloid to those atoms.", "Electrons between the atoms, as in an electride, count as an atom's unless the density has a maximum there.", "The remaining notes are on the crystal's structure and ground state.", "r²SCAN puts the magnetic metals Cr, Fe and Co too low in energy beside many of their compounds, so one that has been made can seem unstable, most of all where that element is among its competing phases.", "r²SCAN can give a metal moments that are too large, or that the real one lacks, and can choose the wrong order."], "structure": {"cell": {"a": 5.326, "b": 3.599, "c": 7.604, "beta": 109.69}, "sites": [["Zr", "2e", 0.2135, 0.25, 0.4257], ["Zr", "2e", 0.7178, 0.25, 0.931], ["Fe", "2e", 0.1287, 0.25, 0.7836], ["P", "2e", 0.6379, 0.25, 0.2861]], "relaxed_in": "r²SCAN", "starting_structure": "a calculated one from the Alexandria database"}, "values": {"mean_charges_e": {"Zr": 1.42, "Fe": -1.13, "P": -1.71}, "mean_basin_volumes_Å3": {"Zr": 14.9, "Fe": 18.1, "P": 20.6}}, "ground_state": {"method": "r²SCAN", "program": "our DFT code", "energy_above_hull_meV_per_atom": 124, "magnetic_order": "antiferromagnetic"}, "run_times": {"this_property": ["Our DFT code, r²SCAN single point with Bader charges (8 atoms, 630 k-points, spin-polarised): 2.7 min on 16 vCPUs (Intel Xeon)."]}}